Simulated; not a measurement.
{"formula": "MnTi(PO4)2", "space_group": "P2_1/m", "property": "altermagnetism and spin splitting", "method": {"name": "r²SCAN+U (U = 1.7 eV on Mn and 1.4 eV on Ti)", "program": "dft", "known_error": "Its classing of a given order agreed with a second analysis for all 137 antiferromagnets in our tests, so it is as sure as the calculated order and structure."}, "notes": ["The remaining notes are on the crystal's structure and ground state.", "In our tests on oxides of divalent Mn or Ni, the gap in r²SCAN with a U was mostly too narrow, by up to 1.8 eV.", "r²SCAN+U can choose the wrong magnetic order, or give one to a crystal that really has none."], "structure": {"cell": {"a": 4.931, "b": 5.931, "c": 9.993, "beta": 90.42}, "sites": [["Mn", "2e", 0.0437, 0.25, 0.2731], ["Ti", "2e", 0.4571, 0.25, 0.7786], ["P", "2e", 0.5683, 0.25, 0.0918], ["P", "2e", 0.8761, 0.25, 0.6027], ["O", "2e", 0.1739, 0.25, 0.6489], ["O", "2e", 0.2664, 0.25, 0.1024], ["O", "2e", 0.6524, 0.25, 0.9428], ["O", "2e", 0.8527, 0.25, 0.4542], ["O", "4f", 0.2797, 0.5537, 0.3266], ["O", "4f", 0.2952, 0.5441, 0.8364]], "relaxed_in": "r²SCAN+U (U = 1.7 eV on Mn and 1.4 eV on Ti)", "starting_structure": "a calculated one from the Materials Project"}, "values": {"is_altermagnet": false, "largest_spin_moment_within_a_sphere_μB": 4.13}, "ground_state": {"method": "r²SCAN+U", "program": "dft", "energy_above_hull_meV_per_atom": 29, "magnetic_order": "antiferromagnetic"}, "notes_on_the_results": {"notes": ["In the calculated order, spins are opposed in all of the Mn–Mn pairs at 4.93 Å and in half at 5.44 Å. The real crystal's pattern can be another.", "It isn't an altermagnet, since a translation takes one spin's atoms to the other's, which makes the two spins' bands the same at every k-point. None of the orders that were searched is one.", "The remaining notes are on the crystal's structure and ground state.", "Another structure of this formula, one from the Materials Project in space group R3, lies 15 meV per atom below the crystal."]}}